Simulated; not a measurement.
{"formula": "Ba2Mn(PO4)2", "space_group": "P2_1/c", "property": "a calculation that gave no result", "of": {"calculation": "magnetocrystalline anisotropy", "settings": {"functional": "r2SCAN", "self-consistent": false}}, "method": {"name": "magnetocrystalline anisotropy, for the crystal as relaxed in r²SCAN+U (U = 1.7 eV on Mn)", "program": "dft"}, "notes": ["The remaining notes are on the crystal's structure and ground state.", "In our tests on oxides of divalent Mn or Ni, the gap in r²SCAN with a U was mostly too narrow, by up to 1.8 eV.", "r²SCAN+U can choose the wrong magnetic order, or give one to a crystal that really has none."], "structure": {"cell": {"a": 5.32, "b": 9.019, "c": 17.102, "beta": 107.84}, "sites": [["Ba", "4e", 0.0336, 0.1571, 0.2705], ["Ba", "4e", 0.1841, 0.7027, 0.9793], ["Mn", "4e", 0.4036, 0.017, 0.1364], ["P", "4e", 0.1828, 0.0951, 0.9219], ["P", "4e", 0.426, 0.1051, 0.6627], ["O", "4e", 0.1011, 0.6505, 0.6228], ["O", "4e", 0.216, 0.5604, 0.3878], ["O", "4e", 0.2281, 0.0964, 0.0142], ["O", "4e", 0.2611, 0.0339, 0.5811], ["O", "4e", 0.2797, 0.6145, 0.833], ["O", "4e", 0.313, 0.2384, 0.1692], ["O", "4e", 0.3819, 0.197, 0.8987], ["O", "4e", 0.4009, 0.0102, 0.7356]], "relaxed_in": "r²SCAN+U (U = 1.7 eV on Mn)", "starting_structure": "a measured one from the Crystallography Open Database"}, "ground_state": {"method": "r²SCAN+U", "program": "dft", "energy_above_hull_meV_per_atom": 0, "magnetic_order": "antiferromagnetic"}, "notes_on_the_results": {"notes": ["The anisotropy is not settled, since the spins' response to spin–orbit coupling comes out unstable. An unstable response may be the method's fault, or the calculated collinear order may be no minimum."]}, "run_times": {"this_calculation": ["r²SCAN single point with force-theorem magnetic anisotropy, stopped by an error, 2 runs (104 atoms, 9 k-points, spin-polarised): 7.7 to 8.5 min each on 16 vCPUs (AMD EPYC).", "r²SCAN single point with force-theorem magnetic anisotropy, stopped by an error (104 atoms, 9 k-points, spin-polarised): 6.0 min on 32 vCPUs (AMD EPYC).", "Together these used 7.5 vCPU-hours."]}}